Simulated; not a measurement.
{"material": "amorphous SiO₂/largely crystalline HfO₂ with an oxide layer of 50% Lu and 50% Mo", "family": "dipole layers between amorphous silica and largely crystalline hafnia", "design": {"dopant": "Lu", "codopant": "Mo", "share": 50}, "added_cations_1e14_per_cm2": {"Lu": 3.63, "Mo": 3.63}, "method": "Learned potentials made this structure. NEP89 quenched the two films, and PET-MAD relaxed them, and then, with every mass set to 25 u, melted the middle of the stack at 5000 K, held it at 3200 K for 4.5 ps, cooled it to 1400 K in 9 ps and then to 100 K, and relaxed it. r²SCAN at 500 eV (PAW, Γ point, dipole correction) then relaxed it for up to 12 steps, towards 0.12 eV/Å. Atoms tagged 0 stayed where the potentials put them, and those tagged 2 moved as one body. The undoped stacks' and crystalline oxides' values were calculated beforehand in the DFT code, with the same PAW files. A threshold shift is the vacuum step of a blank, which is the same stack with a layer of HfO₂, less this stack's.", "check_against_measurements": "This method missed its check: for six elements, differences between mean shifts were 0.32 V off, where 0.25 was allowed and predicting no change gives 0.44. That supports a large change's direction, and not its size. The other quantities are unchecked. No measured shift was compared for Lu. No measured shift was compared for Mo.", "limits": "There is no silicon channel, gate metal or fixed charge, and the layer was put at the interface by hand. The potentials have no explicit long-range electrostatics. PET-MAD's energies favour large dipoles more than r²SCAN's do, so it probably exaggerates differences between layers. The slab's free faces can set its gap. The melt's height is fixed by an assumed volume for each oxide, which the added thickness mostly repeats.", "note": "This is one small glass. Its step scatters from glass to glass by 0.6 to 1.2 V, depending on the layer, so only the mean of many is a prediction. A state's shares are as the DFT code divides it among the atoms, and another division would give other shares.", "zero_of_the_shifts": "The blank only adds HfO₂ to HfO₂, which should shift nothing, yet its vacuum step lies 0.26 ± 0.05 V from that of the stack with no layer, for an unknown cause. So the zero of these shifts is unsure by about that much, and those from the blank were mostly more negative than the measured ones. This layer's mean shift is negative from the blank and positive from the stack with no layer, so the calculation doesn't show which way it moves a threshold.", "threshold_shift_of_all_cells_V": {"mean": -0.122, "standard_error": 0.081, "cells": 127, "mean_from_the_stack_with_no_layer": 0.147}, "r2SCAN": {"vacuum_step_hafnia_less_silica_eV": -1.482, "slab_gap_eV": 2.519, "highest_filled_state_shares": {"O": 0.93, "Si": 0.0, "Hf": 0.06, "Mo": 0.01, "Lu": 0.0}, "lowest_empty_state_shares": {"O": 0.38, "Si": 0.0, "Hf": 0.01, "Mo": 0.58, "Lu": 0.02}, "threshold_shift_V": -0.162, "largest_force_left_eV_per_angstrom": 0.105, "dopants": {"Lu": {"effective_coordination_number": 5.83, "oxygen_bond_angstrom": 2.252, "share_of_its_oxygens_on_Si": 0.3, "share_of_its_oxygens_on_Hf": 0.4}, "Mo": {"effective_coordination_number": 4.15, "oxygen_bond_angstrom": 1.791, "share_of_its_oxygens_on_Si": 0.18, "share_of_its_oxygens_on_Hf": 0.35}}, "Si_O_Si_bridges": 44, "oxygens_on_one_Si": 8, "O_O_bonds": 0}, "structure_from_the_learned_potentials": {"cell_angstrom": [10.5, 10.5, 30.0], "elements": "O Si Si O O Si Si O O Si O O Si O O O O O Si O O O O O O O O O Si O O Si O O O Si Si O O O Si O O O Si O O Si O O Si Si Si O Si O O O O Si O O Si Si Si O Si Si O O O O O O Hf O Hf Hf O O O O Hf Hf O Hf O O O O O O Hf Hf O O Hf Hf O O Hf O O Hf Hf O O O O Hf Hf O O Hf O O Hf O O O O O Hf O O Hf O Hf O Hf O O O O Hf O O O Hf O O O O Hf Mo Mo O Lu O O O O O O O O O Mo O O Lu O O Lu O O O Lu Mo O", "tags": "01110100000101101000111101010101000000001111011110100011100101011101100111221122212122111222121122112212222111121121112212121211122222121122112111111111111111111111111111", "positions_angstrom": [[0.079, 10.281, 7.739], [8.958, 5.0, 10.862], [5.41, 6.191, 10.202], [1.226, 3.64, 9.887], [1.404, 2.57, 7.535], [6.97, 3.589, 9.165], [5.028, 10.358, 7.103], [2.867, 2.865, 5.425], [10.083, 4.404, 7.759], [9.795, 4.608, 6.148], [2.537, 8.238, 8.508], [8.468, 3.843, 9.821], [1.362, 2.436, 5.914], [7.145, 7.023, 13.761], [5.78, 10.419, 11.064], [9.0, 10.304, 5.58], [9.34, 6.375, 10.056], [5.268, 10.115, 8.683], [1.043, 3.939, 8.335], [8.203, 4.44, 5.796], [9.129, 8.993, 9.351], [5.432, 6.03, 11.816], [0.854, 1.945, 11.836], [1.567, 10.364, 10.233], [4.459, 1.349, 6.8], [7.112, 9.286, 18.758], [0.972, 0.906, 5.524], [3.625, 8.956, 10.672], [0.024, 10.211, 6.102], [2.164, 4.15, 12.49], [4.045, 9.175, 6.57], [5.782, 1.556, 11.324], [6.815, 3.069, 7.579], [0.403, 8.743, 5.58], [2.076, 5.134, 7.94], [9.358, 0.05, 8.792], [3.682, 5.298, 8.162], [0.218, 3.483, 5.387], [10.279, 6.094, 5.698], [7.656, 1.917, 5.461], [2.172, 8.866, 9.959], [2.057, 9.53, 16.862], [7.839, 5.22, 11.992], [4.392, 2.194, 11.807], [0.621, 7.326, 6.321], [3.94, 5.651, 9.73], [6.814, 1.759, 12.568], [5.126, 9.297, 10.096], [5.767, 7.778, 9.914], [2.228, 7.192, 6.11], [9.795, 10.073, 13.781], [4.264, 2.882, 6.271], [7.805, 0.562, 6.325], [8.265, 0.832, 7.87], [0.399, 0.56, 11.122], [6.284, 2.397, 10.006], [6.36, 5.119, 9.39], [6.435, 10.212, 6.321], [4.238, 3.925, 7.529], [8.479, 7.26, 14.714], [4.31, 6.599, 7.409], [0.916, 7.899, 10.391], [3.308, 7.849, 7.119], [1.086, 3.519, 11.481], [10.113, 7.66, 9.404], [9.714, 0.954, 10.069], [7.058, 3.302, 6.008], [6.61, 5.746, 12.911], [0.328, 3.292, 14.727], [5.545, 3.432, 5.392], [0.199, 7.421, 7.905], [10.366, 10.028, 12.258], [9.569, 7.275, 20.988], [5.513, 2.089, 14.828], [4.146, 3.775, 23.087], [0.264, 3.778, 24.562], [5.887, 9.027, 20.397], [3.173, 7.456, 19.322], [5.562, 5.53, 22.604], [3.032, 5.524, 22.799], [2.706, 0.273, 24.61], [7.075, 0.289, 20.859], [6.81, 2.024, 24.188], [0.023, 5.517, 20.483], [8.284, 5.525, 22.8], [6.811, 9.023, 24.188], [4.061, 5.513, 19.059], [7.846, 7.107, 16.233], [9.612, 9.149, 18.992], [7.956, 7.273, 24.611], [5.515, 3.778, 24.56], [5.559, 2.027, 22.602], [3.072, 3.591, 19.437], [1.561, 9.022, 24.189], [9.482, 2.091, 18.964], [9.51, 3.755, 20.994], [1.561, 5.524, 24.19], [4.148, 7.275, 23.089], [4.369, 7.291, 20.953], [9.426, 5.375, 18.814], [1.561, 2.024, 24.188], [0.265, 0.277, 24.561], [7.186, 0.723, 16.096], [9.398, 3.775, 23.088], [9.397, 7.276, 23.088], [0.264, 7.279, 24.564], [0.31, 2.028, 22.604], [1.432, 6.962, 20.178], [9.91, 0.304, 20.906], [5.758, 1.906, 16.937], [5.763, 5.576, 20.302], [3.033, 9.024, 22.8], [6.808, 5.548, 18.44], [8.12, 3.768, 18.73], [7.956, 0.273, 24.61], [2.082, 9.317, 19.607], [8.373, 0.27, 19.317], [6.856, 3.802, 20.353], [2.706, 7.271, 24.612], [3.032, 2.026, 22.799], [6.873, 7.252, 20.379], [8.283, 9.025, 22.8], [3.41, 0.249, 18.787], [2.707, 3.774, 24.613], [1.445, 4.016, 20.475], [9.396, 0.275, 23.086], [4.393, 3.726, 20.994], [5.8, 1.992, 20.492], [4.484, 8.921, 18.898], [4.146, 0.275, 23.087], [5.514, 0.279, 24.56], [0.312, 5.529, 22.605], [8.283, 2.026, 22.798], [5.514, 7.278, 24.563], [0.347, 8.843, 20.475], [0.311, 9.028, 22.604], [2.812, 4.974, 15.002], [4.455, 0.314, 20.722], [6.811, 5.524, 24.189], [5.561, 9.028, 22.605], [2.311, 4.228, 17.665], [6.962, 1.73, 18.735], [7.957, 3.774, 24.612], [0.309, 2.196, 20.472], [6.838, 0.834, 14.274], [3.515, 5.146, 16.619], [0.536, 0.105, 14.71], [0.812, 5.293, 13.936], [1.506, 7.373, 14.735], [8.699, 0.73, 13.918], [7.448, 3.51, 16.895], [9.202, 8.673, 14.318], [2.413, 6.816, 17.417], [4.374, 0.54, 17.105], [1.233, 1.779, 16.907], [2.059, 1.693, 19.578], [4.739, 6.434, 16.479], [1.385, 7.992, 16.401], [10.286, 7.737, 16.993], [6.097, 9.876, 13.937], [8.23, 7.403, 18.41], [5.935, 4.737, 13.988], [4.513, 2.235, 18.888], [6.586, 5.304, 16.159], [4.785, 3.856, 16.63], [10.266, 4.503, 11.779], [2.805, 2.05, 14.624], [4.16, 3.346, 13.484], [1.181, 1.809, 15.219], [9.473, 6.038, 14.437]]}, "structure_after_r2SCAN": {"cell_angstrom": [10.5, 10.5, 30.0], "elements": "O Si Si O O Si Si O O Si O O Si O O O O O Si O O O O O O O O O Si O O Si O O O Si Si O O O Si O O O Si O O Si O O Si Si Si O Si O O O O Si O O Si Si Si O Si Si O O O O O O Hf O Hf Hf O O O O Hf Hf O Hf O O O O O O Hf Hf O O Hf Hf O O Hf O O Hf Hf O O O O Hf Hf O O Hf O O Hf O O O O O Hf O O Hf O Hf O Hf O O O O Hf O O O Hf O O O O Hf Mo Mo O Lu O O O O O O O O O Mo O O Lu O O Lu O O O Lu Mo O", "tags": "01110100000101101000111101010101000000001111011110100011100101011101100111221122212122111222121122112212222111121121112212121211122222121122112111111111111111111111111111", "positions_angstrom": [[0.079, 10.281, 7.739], [8.964, 4.989, 10.839], [5.42, 6.218, 10.158], [1.226, 3.648, 9.882], [1.404, 2.57, 7.535], [6.967, 3.605, 9.148], [5.028, 10.358, 7.103], [2.867, 2.865, 5.425], [10.083, 4.404, 7.759], [9.795, 4.608, 6.148], [2.537, 8.238, 8.508], [8.468, 3.837, 9.797], [1.362, 2.436, 5.914], [7.197, 7.104, 13.634], [5.757, 10.448, 11.055], [9.0, 10.304, 5.58], [9.379, 6.364, 10.056], [5.268, 10.115, 8.683], [1.043, 3.939, 8.335], [8.203, 4.44, 5.796], [9.125, 8.993, 9.352], [5.44, 6.08, 11.769], [0.878, 1.938, 11.817], [1.616, 10.397, 10.169], [4.459, 1.349, 6.8], [7.073, 9.482, 18.58], [0.972, 0.906, 5.524], [3.632, 8.943, 10.676], [0.024, 10.211, 6.102], [2.138, 4.136, 12.482], [4.045, 9.175, 6.57], [5.757, 1.588, 11.282], [6.815, 3.069, 7.579], [0.403, 8.743, 5.58], [2.076, 5.134, 7.94], [9.358, 0.05, 8.792], [3.682, 5.298, 8.162], [0.218, 3.483, 5.387], [10.279, 6.094, 5.698], [7.656, 1.917, 5.461], [2.186, 8.879, 9.948], [2.221, 9.478, 16.377], [7.831, 5.222, 11.94], [4.379, 2.241, 11.773], [0.621, 7.326, 6.321], [3.948, 5.656, 9.723], [6.828, 1.832, 12.48], [5.124, 9.308, 10.094], [5.775, 7.801, 9.874], [2.228, 7.192, 6.11], [9.841, 10.112, 13.7], [4.264, 2.882, 6.271], [7.805, 0.562, 6.325], [8.265, 0.832, 7.87], [0.451, 0.564, 11.08], [6.253, 2.418, 9.962], [6.372, 5.143, 9.351], [6.435, 10.212, 6.321], [4.238, 3.925, 7.529], [8.514, 7.313, 14.619], [4.31, 6.599, 7.409], [0.921, 7.935, 10.38], [3.308, 7.849, 7.119], [1.077, 3.506, 11.466], [10.121, 7.668, 9.401], [9.736, 0.951, 10.064], [7.058, 3.302, 6.008], [6.628, 5.808, 12.842], [0.517, 3.207, 15.051], [5.545, 3.432, 5.392], [0.199, 7.421, 7.905], [10.485, 10.01, 12.218], [9.528, 7.49, 20.754], [5.559, 2.178, 14.714], [4.101, 3.978, 22.872], [0.219, 3.98, 24.347], [5.822, 9.23, 20.184], [3.138, 7.632, 19.084], [5.516, 5.732, 22.389], [2.987, 5.727, 22.584], [2.661, 0.476, 24.395], [7.038, 0.482, 20.67], [6.764, 2.226, 23.973], [0.008, 5.734, 20.274], [8.238, 5.728, 22.585], [6.765, 9.226, 23.973], [4.036, 5.672, 18.854], [7.84, 7.264, 16.112], [9.589, 9.348, 18.777], [7.91, 7.476, 24.396], [5.47, 3.98, 24.344], [5.514, 2.23, 22.387], [3.039, 3.748, 19.268], [1.516, 9.225, 23.974], [9.499, 2.27, 18.74], [9.461, 3.968, 20.767], [1.515, 5.726, 23.975], [4.102, 7.478, 22.874], [4.306, 7.483, 20.732], [9.423, 5.583, 18.608], [1.515, 2.227, 23.973], [0.22, 0.48, 24.346], [7.284, 0.88, 15.986], [9.352, 3.977, 22.873], [9.352, 7.479, 22.873], [0.219, 7.482, 24.349], [0.265, 2.231, 22.389], [1.418, 7.187, 20.007], [9.867, 0.5, 20.699], [5.802, 2.044, 16.797], [5.726, 5.755, 20.104], [2.988, 9.226, 22.585], [6.795, 5.713, 18.284], [8.13, 3.959, 18.588], [7.911, 0.476, 24.395], [1.999, 9.501, 19.244], [8.344, 0.457, 19.128], [6.819, 3.983, 20.183], [2.66, 7.474, 24.397], [2.987, 2.229, 22.584], [6.812, 7.446, 20.187], [8.237, 9.228, 22.584], [3.334, 0.457, 18.511], [2.661, 3.976, 24.398], [1.396, 4.233, 20.247], [9.351, 0.478, 22.871], [4.362, 3.918, 20.793], [5.756, 2.169, 20.295], [4.42, 9.116, 18.695], [4.1, 0.478, 22.872], [5.469, 0.482, 24.345], [0.266, 5.732, 22.39], [8.237, 2.228, 22.583], [5.469, 7.481, 24.348], [0.326, 9.05, 20.248], [0.266, 9.231, 22.389], [2.885, 4.962, 14.848], [4.41, 0.501, 20.517], [6.766, 5.726, 23.974], [5.516, 9.23, 22.39], [2.307, 4.287, 17.463], [6.962, 1.938, 18.584], [7.911, 3.976, 24.397], [0.28, 2.399, 20.276], [6.9, 0.913, 14.176], [3.544, 5.236, 16.476], [0.515, 0.168, 14.708], [0.779, 5.174, 13.968], [1.471, 7.239, 14.503], [8.74, 0.762, 13.738], [7.502, 3.686, 16.745], [9.27, 8.698, 14.205], [2.347, 6.84, 17.245], [4.493, 0.628, 16.93], [1.79, 1.485, 17.012], [2.073, 1.883, 19.558], [4.709, 6.572, 16.312], [1.405, 7.982, 16.125], [10.309, 7.925, 16.784], [6.151, 9.949, 13.888], [8.218, 7.591, 18.275], [5.966, 4.817, 13.932], [4.478, 2.402, 18.668], [6.594, 5.462, 16.046], [4.831, 3.973, 16.492], [10.235, 4.447, 11.784], [2.88, 1.939, 14.484], [4.188, 3.419, 13.451], [1.397, 1.695, 15.336], [9.436, 6.016, 14.421]]}, "run_times": ["melt and quench of 2 cells with the learned potential PET-MAD, 64 runs (170 atoms): 2,502 to 6,261 s each on 4 vCPUs (AMD EPYC, Intel Xeon).", "r²SCAN relaxation, 128 runs (170 atoms): 121 to 1,230 s each on 16 vCPUs (AMD EPYC, Intel Xeon).", "HSE06 single point, 4 runs (170 atoms): 420 to 879 s each on 16 vCPUs (AMD EPYC)."]}